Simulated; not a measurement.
{"formula": "Si3N4", "space_group": "P31c", "property": "lattice thermal conductivity", "of": {"temperature_K": 300}, "method": {"name": "the phonons' Boltzmann equation with three-phonon, four-phonon and isotope scattering, and wave-like tunnelling between branches, on forces from r²SCAN", "program": "The DFT code, phono3py 4.13 and FourPhonon 1.3, with our own scripts for the force constants", "known_error": "In our test of r²SCAN near 300 K on 44 crystals that are bonded in three dimensions, it lay typically 13% above single crystals' measured values and 50% above polycrystals', and one in ten was off by a factor of 2."}, "notes": ["The conductivity is a mean over directions, for the perfect lattice as it is at 0 K, whether or not that survives to this temperature.", "The force constants were fitted to the forces in 50 randomly displaced supercells, with Born charges found by perturbation theory with r²SCAN.", "The strongest bonds set the cubic forces' share, which says little of a loosely held atom.", "The carriers' medians are weighted by the heat that each mode carries, and that of the free path needn't be the product of the other two. These medians follow whichever modes still carry the heat, so more scattering can raise them.", "Branches are counted from the lowest at each wavevector.", "The phonons' mesh has 225 wavevectors, and a listed mode's share of the heat is that of all its equivalent wavevectors together. The modes nearest Γ also stand for the longer waves that the mesh misses, so their shares, and those of the lowest frequencies, depend on the mesh.", "The grains' walls are taken to scatter every phonon.", "Wavevectors q are in the reciprocal axes of the conventional cell.", "The remaining notes are on the crystal's structure and ground state.", "The gap in r²SCAN is typically 20 to 30% too narrow, by our tests."], "structure": {"cell": {"a": 7.752, "c": 5.619}, "sites": [["Si", "6c", 0.082, 0.5125, 0], ["Si", "6c", 0.0863, 0.8328, 0.2922], ["N", "2a", 0, 0, 0.2928], ["N", "2b", "1/3", "2/3", 0.9445], ["N", "6c", 0.0034, 0.6852, 0.0386], ["N", "6c", 0.0455, 0.3902, 0.2727]], "relaxed_in": "r²SCAN", "starting_structure": "a calculated one from the Materials Project"}, "values": {"conductivity_W_per_m_K": 150, "conductivity_by_axis_W_per_m_K": {"a": 140, "b": 140, "c": 180}, "isotopically_pure_conductivity_W_per_m_K": 160, "conductivity_in_100_nm_grains_W_per_m_K": 33, "lattice_thermal_diffusivity_mm2_per_s": 74, "isochoric_heat_capacity_MJ_per_m3_K": 2.08, "heat_carriers": {"median_free_path_nm": 660, "median_speed_km_per_s": 6.3, "median_lifetime_ps": 92, "percent_of_heat_capacity_that_carries_half_the_heat": 0.87}, "frequency_below_which_heat_is_carried_cm-1": {"50%": 125, "90%": 253}, "percent_of_heat_by_frequency_cm-1": {"0 to 100": 32, "100 to 150": 38, "150 to 200": 14, "200 to 250": 6, "250 to 300": 3, "300 to 350": 3, "over 350": 5}, "percent_of_heat_by_branch": {"1": 29, "2": 30, "3": 22, "4": 2, "5": 2, "6": 3, "7 to 84": 11}, "modes_that_carry_the_most_heat": [{"branch": 3, "at": "q = (1/5, 0, 1/9)", "equivalent_wavevectors": 12, "frequency_cm-1": 134, "speed_km_per_s": 11, "lifetime_ps": 89, "percent_of_heat": 7.8}, {"branch": 3, "at": "q = (1/5, 0, 0)", "equivalent_wavevectors": 6, "frequency_cm-1": 113, "speed_km_per_s": 11, "lifetime_ps": 120, "percent_of_heat": 6.8}, {"branch": 2, "at": "q = (1/5, 0, 0)", "equivalent_wavevectors": 6, "frequency_cm-1": 68, "speed_km_per_s": 6.6, "lifetime_ps": 280, "percent_of_heat": 6.1}, {"branch": 1, "at": "q = (1/5, 0, 1/9)", "equivalent_wavevectors": 12, "frequency_cm-1": 78, "speed_km_per_s": 6.3, "lifetime_ps": 190, "percent_of_heat": 6.0}, {"branch": 2, "at": "q = (1/5, 0, 1/9)", "equivalent_wavevectors": 12, "frequency_cm-1": 83, "speed_km_per_s": 6.9, "lifetime_ps": 160, "percent_of_heat": 5.9}, {"branch": 1, "at": "q = (1/5, 0, 0)", "equivalent_wavevectors": 6, "frequency_cm-1": 62, "speed_km_per_s": 6.0, "lifetime_ps": 270, "percent_of_heat": 4.9}, {"branch": 3, "at": "q = (0, 0, 1/9)", "equivalent_wavevectors": 2, "frequency_cm-1": 79, "speed_km_per_s": 12, "lifetime_ps": 190, "percent_of_heat": 2.7}, {"branch": 1, "at": "q = (1/5, 0, 2/9)", "equivalent_wavevectors": 12, "frequency_cm-1": 105, "speed_km_per_s": 6.1, "lifetime_ps": 110, "percent_of_heat": 2.5}], "heat_capacity_weighted_anharmonic_linewidth_percent_of_frequency": 0.17, "cubic_forces_at_classical_thermal_displacements_percent_of_harmonic": 11, "four_phonon_percent_of_heat_carrying_phonons_scattering": 2, "tunnelling_percent_of_conductivity": 0}, "measured": ["Measured: thermal conductivity 59 W/(m K) (300 K)."], "ground_state": {"method": "r²SCAN", "program": "dft", "energy_above_hull_meV_per_atom": 0, "magnetic_order": "none"}, "notes_on_the_results": {"notes": ["The conductivity would be 2% higher without four-phonon scattering, and 1% lower in the relaxation-time approximation.", "Our own correction for the longest sound waves, which phono3py's mesh samples poorly, gives 18% of the conductivity.", "A separate calculation of its harmonic spectrum, by frozen waves, found no imaginary mode at its own wavevectors."]}, "run_times": {"this_property": ["Drawing of randomly displaced supercells: 4 s on 4 vCPUs (Intel Xeon).", "r²SCAN single point, 52 runs: from 5 s (84 atoms, 4 k-points) to 57 s (140 atoms, 4 k-points) on 16 vCPUs, summing to 14 min.", "r²SCAN single point, 2 runs (84 atoms, 3 k-points): 17 to 19 s each on 4 vCPUs (AMD EPYC).", "r²SCAN DFPT permittivity and Born charges with their ground state (28 atoms, 36 k-points, 4×4×4 k-mesh for the field's response in a reduced basis): 3.3 min on 16 vCPUs (Intel Xeon).", "phono3py and FourPhonon, phonon Boltzmann transport with three-phonon scattering and randomly sampled four-phonon processes, after a fit of force constants to given forces (28 atoms, 225 three-phonon q-points): 7.7 min on 16 vCPUs (AMD EPYC).", "Together these used 6.6 vCPU-hours."]}}